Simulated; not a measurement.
{"material": "amorphous Ca₅₀Si₅₀ oxynitride with 36% N", "family": "silicate glasses and oxynitrides", "design": {"base": "Si", "second": "Ca", "second_percent": 50, "third": null, "third_percent": 0, "fourth": null, "fourth_percent": 0, "nitrogen": 36}, "nominal_atomic_percent": {"Ca": 22.01, "N": 20.15, "O": 35.82, "Si": 22.01}, "method": "One cell of this glass, which learned potentials quenched from the melt and DFT then relaxed. One cell's values scatter about the glass's. Springs kept the hot anions from pairing. So fast a quench leaves more disorder than a real glass has, and the composition may really crystallise or unmix. VASP then calculated the cells in r²SCAN+rVV10 at one k-point, without spin. A cell counts as relaxed if no force is over 0.15 eV/Å. A learned potential proposes how the ions follow a strain or a field, and directions in which it slides are pinned. That can leave one cell's modulus a fifth too high. The moduli are Voigt's averages, an upper bound. Neighbours are counted within 1.32 times the cation's usual distance to its three nearest anions, and their means are over the cations. The mean bond length averages each kind of bond's median. The formation energy is from the elements' crystals and molecules, whose runs had their own cutoff and k-meshes, with no correction. The electrons' responses are plain r²SCAN's. The spectrum is of independent electrons on a finer mesh, with the empty bands raised by HSE06's shift. Tauc's line is fitted where α is 30,000 to 200,000 per cm, and no gap is given where it ends well below the cells' lowest transitions. The index is at 633 nm, from ε∞ in a finite field, with that spectrum's dispersion.", "check_against_measurements": {"summary": "Against measurements on dense films and bulk glasses of oxides and oxynitrides, this method's mean error, and its root-mean-square error in a change, were: density 1% low and 5% (45 cases); Young's modulus 18% low and 21% (29 cases); index 1% high and 3% (34 cases); dielectric constant κ 3% low and 37% (76 cases); Tauc gap 13% low and 23% (31 cases, and 1 with no value). Over amorphous materials of all sorts, they were 1% high and 2% for 50 bond lengths, and 1% high and 13% for 53 coordination numbers. No formation energy or thermal conductivity was compared.", "properties": {"density": {"bar": "met", "least_change_taken_as_resolved": "12%"}, "Young's modulus": {"bar": "missed, with an error in a change of 21% (23% among films), against a bar of 11% and 64% for predicting no change", "least_change_taken_as_resolved": "26%"}, "refractive index": {"bar": "missed, with an error in a change of 4.1% among films, against a bar of 3.5% and 19% for predicting no change", "least_change_taken_as_resolved": "7%"}, "dielectric constant κ": {"bar": "missed, with an error in a change of 37% (45% among films), against a bar of 15% and 90% for predicting no change", "least_change_taken_as_resolved": "57%"}, "Tauc gap": {"bar": "missed, with an error in a change of 23%, against a bar of 9% and 39% for predicting no change", "least_change_taken_as_resolved": "26%"}, "mean bond length": {"bar": "missed, with an error in a change of 2.7% among films, against a bar of 2% and 22% for predicting no change", "least_change_taken_as_resolved": "4%"}, "mean coordination number": {"bar": "missed, with an error in a change of 13% (15% among films), against a bar of 10% and 69% for predicting no change", "least_change_taken_as_resolved": "17%"}}}, "atoms_in_the_cell": {"Ca": 22, "N": 20, "O": 36, "Si": 22}, "density_g_per_cm3": 2.95, "youngs_modulus_gpa": 111.689, "mean_coordination": 5.045, "mean_bond_length_angstrom": 2.141, "formation_energy_ev_per_atom": -2.521, "bulk_modulus_gpa": 88.912, "shear_modulus_gpa": 43.269, "failures": [], "structure_from_the_learned_potential": {"cubic_cell_side_angstrom": 11.002, "positions_angstrom": {"Ca": [[5.436, 0.823, 9.218], [0.259, 7.277, 8.641], [1.595, 10.257, 3.859], [1.719, 4.081, 3.747], [6.445, 7.396, 5.012], [6.018, 8.246, 9.338], [6.947, 6.859, 1.696], [1.213, 7.398, 1.116], [3.206, 2.049, 6.349], [5.397, 0.231, 3.78], [9.54, 5.509, 4.849], [3.752, 5.574, 0.757], [10.169, 4.342, 0.322], [7.894, 1.609, 1.409], [4.076, 10.595, 0.806], [2.592, 10.031, 7.437], [5.498, 3.496, 3.07], [6.968, 4.481, 7.418], [3.501, 6.52, 7.801], [10.7, 3.794, 7.682], [8.369, 10.415, 4.223], [0.569, 10.681, 0.29]], "N": [[10.492, 8.646, 1.909], [6.933, 5.724, 9.679], [9.038, 6.673, 0.365], [8.363, 9.491, 0.078], [8.487, 7.897, 8.803], [9.251, 10.82, 8.594], [10.625, 9.148, 4.452], [8.647, 9.225, 6.394], [0.922, 3.209, 9.668], [7.308, 2.032, 3.793], [8.534, 7.207, 3.619], [0.334, 9.721, 7.142], [2.482, 1.355, 0.269], [4.478, 4.231, 7.217], [10.61, 8.81, 10.228], [6.59, 10.37, 7.87], [5.782, 3.232, 9.521], [1.18, 0.445, 9.066], [10.139, 1.631, 4.379], [2.768, 6.845, 2.738]], "O": [[5.862, 4.746, 1.041], [10.164, 7.302, 6.57], [5.879, 8.726, 0.648], [4.057, 7.255, 10.099], [1.443, 5.389, 8.136], [3.166, 5.813, 5.411], [2.258, 8.212, 8.644], [10.122, 1.203, 1.592], [1.274, 5.667, 10.806], [9.603, 5.363, 9.008], [8.007, 3.518, 0.156], [3.825, 3.38, 4.681], [3.369, 4.59, 9.683], [6.292, 0.311, 0.193], [10.676, 3.687, 2.581], [0.751, 6.152, 4.455], [3.642, 9.716, 2.849], [4.38, 0.058, 6.413], [4.1, 9.894, 9.508], [2.95, 3.732, 1.847], [6.235, 9.718, 5.158], [4.935, 8.377, 7.055], [7.167, 10.38, 2.382], [2.391, 9.064, 0.279], [8.702, 3.527, 5.927], [8.199, 0.871, 6.129], [0.98, 3.199, 5.765], [1.443, 1.721, 2.799], [2.813, 8.278, 4.761], [4.137, 1.476, 2.395], [5.291, 7.603, 3.181], [1.618, 0.69, 5.51], [5.762, 5.108, 4.954], [10.644, 1.459, 7.083], [7.746, 6.429, 6.59], [3.358, 2.172, 8.718]], "Si": [[8.5, 6.335, 9.76], [4.359, 4.635, 5.57], [3.802, 8.15, 3.226], [10.912, 0.093, 8.034], [6.913, 9.942, 0.842], [9.594, 8.275, 0.531], [8.597, 7.659, 7.131], [4.33, 3.585, 8.786], [5.521, 9.868, 6.624], [9.869, 8.127, 3.357], [8.113, 10.668, 7.268], [1.91, 1.818, 9.734], [2.225, 6.767, 4.379], [6.652, 4.279, 10.611], [9.158, 9.392, 9.549], [8.461, 2.168, 5.011], [10.364, 8.952, 6.076], [3.17, 8.609, 9.928], [0.353, 1.706, 5.618], [10.764, 2.078, 2.774], [2.792, 2.129, 1.725], [1.695, 4.693, 9.584]]}}, "structure_relaxed_by_dft": {"cubic_cell_side_angstrom": 10.986, "positions_angstrom": {"Ca": [[5.429, 0.824, 9.2], [0.245, 7.27, 8.651], [1.556, 10.188, 3.842], [1.788, 4.07, 3.77], [6.494, 7.344, 4.949], [5.999, 8.214, 9.296], [6.945, 6.828, 1.635], [1.215, 7.391, 1.083], [3.182, 2.034, 6.352], [5.35, 0.253, 3.829], [9.609, 5.2, 4.441], [3.76, 5.584, 0.747], [10.168, 4.285, 0.287], [7.862, 1.608, 1.416], [4.08, 10.6, 0.816], [2.586, 9.98, 7.386], [5.484, 3.488, 3.062], [6.988, 4.491, 7.456], [3.483, 6.533, 7.76], [10.674, 3.829, 7.615], [8.329, 10.344, 4.234], [0.576, 10.713, 0.298]], "N": [[10.521, 8.646, 1.964], [6.919, 5.757, 9.758], [9.087, 6.681, 0.396], [8.407, 9.536, 0.145], [8.49, 7.902, 8.848], [9.232, 10.805, 8.592], [10.603, 9.086, 4.497], [8.615, 9.195, 6.409], [0.923, 3.207, 9.617], [7.297, 2.029, 3.787], [8.556, 7.121, 3.593], [0.318, 9.665, 7.172], [2.473, 1.37, 0.262], [4.487, 4.233, 7.198], [10.624, 8.824, 10.255], [6.563, 10.334, 7.855], [5.79, 3.247, 9.506], [1.195, 0.436, 9.042], [10.119, 1.592, 4.363], [2.788, 6.866, 2.701]], "O": [[5.839, 4.71, 1.063], [10.091, 7.244, 6.605], [5.907, 8.699, 0.613], [4.054, 7.251, 10.088], [1.439, 5.398, 8.092], [3.12, 5.754, 5.35], [2.244, 8.201, 8.647], [10.115, 1.336, 1.535], [1.253, 5.668, 10.756], [9.562, 5.34, 9.019], [8.004, 3.519, 0.176], [3.834, 3.333, 4.683], [3.364, 4.598, 9.659], [6.29, 0.315, 0.185], [10.615, 3.752, 2.695], [0.728, 6.163, 4.346], [3.654, 9.731, 2.869], [4.373, 0.068, 6.37], [4.103, 9.896, 9.497], [2.931, 3.758, 1.833], [6.216, 9.668, 5.148], [4.833, 8.393, 7.056], [7.111, 10.367, 2.402], [2.402, 9.073, 0.294], [8.718, 3.513, 5.904], [8.176, 0.856, 6.123], [0.975, 3.177, 5.726], [1.431, 1.776, 2.796], [2.801, 8.261, 4.755], [4.133, 1.498, 2.378], [5.311, 7.6, 3.145], [1.615, 0.654, 5.488], [5.739, 5.107, 4.895], [10.635, 1.443, 7.068], [7.532, 6.5, 6.73], [3.37, 2.177, 8.704]], "Si": [[8.498, 6.344, 9.796], [4.36, 4.615, 5.551], [3.823, 8.155, 3.209], [10.894, 0.079, 8.029], [6.915, 9.932, 0.85], [9.615, 8.296, 0.582], [8.54, 7.641, 7.169], [4.334, 3.595, 8.768], [5.491, 9.842, 6.609], [9.898, 8.054, 3.391], [8.092, 10.638, 7.271], [1.912, 1.818, 9.7], [2.221, 6.76, 4.322], [6.642, 4.279, 10.619], [9.165, 9.397, 9.578], [8.443, 2.137, 5.011], [10.326, 8.889, 6.115], [3.169, 8.612, 9.919], [0.351, 1.674, 5.6], [10.738, 2.118, 2.792], [2.783, 2.15, 1.713], [1.691, 4.692, 9.539]]}}, "run_times": ["melt and quench on the learned potential PET-MAD-S 1.6 (with VASP's single points, to correct its pressure), 6 runs (97 to 100 atoms): 3,757 to 4,689 s each on 4 vCPUs (Intel Xeon).", "r²SCAN+rVV10 relaxation in VASP, 6 runs (97 to 100 atoms): 319 to 2,034 s each on 16 vCPUs (AMD EPYC, Intel Xeon).", "r²SCAN response to a field in VASP, 4 runs (100 atoms): 1,502 to 2,848 s each on 16 vCPUs (AMD EPYC).", "r²SCAN+rVV10 force constants in VASP, 4 runs (100 atoms): 782 to 982 s each on 16 vCPUs (AMD EPYC).", "r²SCAN+rVV10 elastic constants in VASP, 6 runs (97 to 100 atoms): 698 to 1,500 s each on 16 vCPUs (AMD EPYC, Intel Xeon).", "HSE06 levels in VASP, 4 runs (100 atoms): 209 to 458 s each on 16 vCPUs (AMD EPYC, Intel Xeon).", "r²SCAN optical spectrum in VASP, 4 runs (100 atoms): 494 to 631 s each on 16 vCPUs (AMD EPYC)."]}